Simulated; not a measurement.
{"formula": "AgCo(SO4)2", "space_group": "P-1", "property": "lattice thermal conductivity", "of": {"temperature_K": 300}, "method": {"name": "harmonic phonons by finite displacements in r²SCAN+U", "program": "Our DFT code for the forces and phonopy 4.13 for the interpolation, with our own scripts for the force constants and sums", "known_error": "In our tests of r²SCAN, 11 of 136 crystals with a measured structure had an imaginary mode, and in 7 crystals whose lowest mode was at 20i to 73i cm⁻¹, VASP's lay within 9 cm⁻¹ of it."}, "notes": ["Wavevectors q are in the reciprocal axes of the conventional cell.", "The remaining notes are on the crystal's structure and ground state.", "The crystal's structure is within 0.1 Å of space group R-3.", "In our tests on oxides, the gap in r²SCAN with a U missed measured ones by 0.5 eV on average, and was about as often too wide as too narrow.", "r²SCAN+U can choose the wrong magnetic order, or give one to a crystal that really has none.", "With a U, an order of the d orbitals can distort a crystal far more than it really does."], "caution": "Some of these results are doubtful; see the notes after them.", "structure": {"cell": {"a": 4.674, "b": 4.717, "c": 7.769, "alpha": 90.38, "beta": 107.23, "gamma": 119.66}, "sites": [["Ag", "1a", 0, 0, 0], ["Co", "1g", 0, 0.5, 0.5], ["S", "2i", 0.4884, 0.2404, 0.7324], ["O", "2i", 0.1567, 0.2408, 0.6627], ["O", "2i", 0.2464, 0.4955, 0.3357], ["O", "2i", 0.3793, 0.6929, 0.068], ["O", "2i", 0.4261, 0.9133, 0.663]], "relaxed_in": "r²SCAN+U (U = 2.3 eV on Co)", "starting_structure": "a calculated one from the Alexandria database"}, "values": {"conductivity_W_per_m_K": null}, "ground_state": {"method": "r²SCAN+U", "program": "our DFT code", "energy_above_hull_meV_per_atom": 46, "magnetic_order": "antiferromagnetic", "kind_of_order_is_decided_in_this_method": false}, "notes_on_the_results": {"notes": ["No conductivity was calculated, since the Boltzmann equation needs every phonon to be real.", "There are imaginary modes at 3 of the 8 wavevectors that were calculated. The lowest calculated mode is 67i cm⁻¹ at q = (0, 1/2, 1/2). It has 92% of its kinetic energy on O. O moves furthest. So the crystal would distort at 0 K, unless zero-point motion prevents it. Heat can make such a structure stable, which harmonic phonons can't show.", "Its d or f orbitals are ordered, and how its modes split depends on which of their states the search found.", "The remaining notes are on the crystal's structure and ground state.", "The crystal's relaxation began in space group R-3 with 12 atoms in the primitive cell, and didn't keep that symmetry.", "Another structure of this formula, one built by analogy with a form of AgRhS₂O₈, in space group C2/m, lies 43 meV per atom below the crystal."]}, "run_times": {"this_property": ["Our DFT code, r²SCAN+U single point, 178 runs (spin-polarised): from 52 s (24 atoms, 240 k-points) to 8.2 min (48 atoms, 120 k-points) on 16 vCPUs, summing to 11 h.", "Our DFT code, PBEsol+U single point, 4 runs (24 atoms, spin-polarised): from 14 s (16 k-points, light settings) to 24 s (36 k-points) on 4 vCPUs (AMD EPYC), summing to 76 s.", "Our DFT code, PBEsol+U single point (24 atoms, 128 k-points, spin-polarised): 28 s on 16 vCPUs (AMD EPYC).", "Our DFT code, PBEsol+U search for the lowest filling of the orbitals, 2 runs (24 atoms, 12 k-points, spin-polarised, light settings): 14 to 45 s each on 4 vCPUs (AMD EPYC).", "Our DFT code, PBEsol+U relaxation, 2 runs (24 atoms, spin-polarised): 36 s (128 k-points, 2 steps) and 66 s (72 k-points, 10 steps) on 16 vCPUs (AMD EPYC).", "Our DFT code, PBEsol+U single point with band energies, 2 runs (24 atoms, 128 k-points, spin-polarised): 35 s (bands at 52 k-points) and 61 s (bands at 250 k-points) on 16 vCPUs (AMD EPYC).", "Our DFT code, PBEsol+U DFPT permittivity and Born charges with their ground state (24 atoms, 128 k-points, further k-points of its own for the field's response, spin-polarised): 9.7 min on 16 vCPUs (AMD EPYC).", "phonopy, phonon spectrum and thermal properties from given force constants (12 atoms): 20 s on 4 vCPUs (Intel Xeon).", "phonopy, phonon density of states from given force constants (12 atoms): 9 s on 4 vCPUs (Intel Xeon).", "Together these used 178 vCPU-hours."]}}